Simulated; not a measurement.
{"formula": "PtSiSb", "space_group": "Pbca", "property": "elastic stiffness", "method": {"name": "r²SCAN, from the stresses under strains of about 1% with the atoms relaxed, at 0 K", "program": "dft", "known_error": "In our tests of r²SCAN on semiconductors and insulators without moments, the bulk modulus was typically 6% from the measured one (167 crystals), and the shear modulus 4%, mostly too high (57)."}, "notes": ["The constants are the independent ones, in Voigt's notation, with x along a and y in the plane of a and b.", "The first three moduli are a polycrystal's, as Hill's means of Reuss's and Voigt's bounds, and they give the sound speeds and the Debye temperature. The hydrostatic bulk modulus is a single crystal's, in the limit of zero pressure. The minimum conductivity is Cahill's estimate of what vibrations alone would carry in the same solid fully disordered, at high temperature, and isn't the crystal's.", "An elastically stable crystal can still have unstable vibrations.", "The values leave out spin–orbit coupling."], "caution": "The crystal's structure or ground state is in some doubt; see the notes after the results.", "structure": {"cell": {"a": 6.358, "b": 6.375, "c": 11.552}, "sites": [["Pt", "8c", 0.0114, 0.1188, 0.1064], ["Si", "8c", 0.1449, 0.7344, 0.5739], ["Sb", "8c", 0.1161, 0.0066, 0.3271]], "relaxed_in": "r²SCAN", "starting_structure": "a measured one from the Crystallography Open Database"}, "values": {"bulk_modulus_GPa": 135, "shear_modulus_GPa": 85.8, "young_modulus_GPa": 212, "poisson_ratio": 0.24, "elastically_stable": true, "elastic_constants_GPa": {"C11": 310, "C12": 76.2, "C13": 52.9, "C22": 278, "C23": 73.4, "C33": 233, "C44": 73.1, "C55": 70.0, "C66": 87.1}, "density_g_per_cm3": 9.79, "hydrostatic_bulk_modulus_GPa": 134, "bulk_modulus_bounds_GPa": [134, 136], "shear_modulus_bounds_GPa": [84.3, 87.3], "universal_anisotropy_index": 0.19, "bulk_over_shear_modulus": 1.58, "young_moduli_along_x_y_z_GPa": [284, 243, 210], "linear_compressibilities_along_x_y_z_per_TPa": [2.16, 2.18, 3.12], "longitudinal_sound_speed_km_per_s": 5.05, "transverse_sound_speed_km_per_s": 2.96, "mean_sound_speed_km_per_s": 3.28, "debye_temperature_K": 363, "minimum_lattice_thermal_conductivity_W_per_m_K": 0.84}, "ground_state": {"method": "r²SCAN", "program": "dft", "energy_above_hull_meV_per_atom": 0, "magnetic_order": "none"}, "notes_on_the_results": {"notes": ["The remaining notes are on the crystal's structure and ground state.", "The ground state's band edges weren't searched for again with spin–orbit coupling, so its gap with that may be too wide.", "Without spin–orbit coupling, a narrow gap in r²SCAN of a compound of Sb, Te, Hg or Tl can be too wide as well as too narrow."]}, "run_times": {"this_property": ["r²SCAN relaxation in a fixed cell for the elastic constants, 6 runs (24 atoms, 726 k-points, 5 steps): 7.3 to 13 min each on 16 vCPUs, summing to 54 min."]}}